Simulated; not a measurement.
{"formula": "CdPdF4", "space_group": "I4/mcm", "property": "relaxed structure and formation energy", "method": {"name": "r²SCAN", "program": "dft", "known_error": "On oxides and halides in our tests, it missed measured formation enthalpies by 0.07 eV per atom and volumes by 1% on average. Its competing phases and elements may have used any of our builds. Put on one zero, their energies agreed within 0.13 meV per atom in nine of ten, but about one magnetic run in fifty ended in another state."}, "notes": ["A learned potential took the relaxation's first steps, and DFT finished it. No distortion of lower symmetry was looked for, except any that an order of spins or orbitals brings, so the crystal may be unstable against one.", "The hull is built from a list of measured and predicted phases of these elements, in the same method. Most of those were relaxed by a learned potential and then loosely by DFT, which in a few left the potential's cell as it was.", "In our tests the cohesive energies of 22 transition metals missed by 0.4 eV per atom on average, and a compound carries its elements' errors in proportion.", "The formation energy is relative to hcp Cd, fcc Pd (ferromagnetic in r²SCAN, unlike the real metal; the moments lower that metal by about 10 meV per Pd atom) and F₂ molecules.", "In our tests on compounds of Rh, Ir, Pd, Pt or Au with oxygen or a halogen, the gap in r²SCAN was typically 30 to 50% narrower than HSE06's, which may itself be too wide."], "structure": {"cell": {"a": 5.459, "c": 10.535}, "sites": [["Cd", "4a", 0, 0, 0.25], ["Pd", "4d", 0, 0.5, 0], ["F", "16l", 0.1786, 0.6786, 0.1363]], "relaxed_in": "r²SCAN", "before_relaxation": {"source": "a calculated one from the Open Quantum Materials Database", "space_group": "I4/mcm", "cell": {"a": 5.429, "c": 10.47}, "sites": [["Cd", "4a", 0, 0, 0.25], ["Pd", "4d", 0, 0.5, 0], ["F", "16l", 0.1818, 0.6818, 0.1359]]}}, "values": {"formation_energy_eV_per_atom": -1.929, "energy_above_hull_meV_per_atom": 25, "cohesive_energy_eV_per_atom": 3.38, "band_gap_eV": 1.42, "gap_is_direct": false, "least_direct_gap_eV": 1.45, "density_g_per_cm3": 6.24, "volume_Å3_per_atom": 13.08, "magnetic_order": "none", "dimensions_of_bonding": 3, "is_polar": false, "nearest_neighbours_Å": {"Pd–F": 1.99, "Cd–F": 2.34}, "neighbours": {"Cd": "8 F at 2.34 Å", "Pd": "4 F at 1.99 Å [PdF₄ square]", "F": "1 Pd at 1.99 Å and 2 Cd at 2.34 Å"}, "shortest_distances_of_other_pairs_Å": {"Cd–Pd": 3.79, "Cd–Cd": 3.86, "Pd–Pd": 3.86}, "lowest_mixture_of_other_formulas": [{"formula": "CdF2", "space_group": "Fm-3m", "share_of_atoms": 0.5, "formation_energy_eV_per_atom": -2.495, "structure_is_from": "the Materials Project"}, {"formula": "PdF2", "space_group": "Pa-3", "share_of_atoms": 0.5, "formation_energy_eV_per_atom": -1.412, "structure_is_from": "the Materials Project"}], "energy_above_that_mixture_meV_per_atom": 25}, "notes_on_the_results": {"notes": ["Through its 8 F, Cd shares edges with 4 Cd, and corners with 8 Pd. Through its 4 F, Pd shares corners with 8 Cd.", "The PdF₂ in the mixture lies 2 meV per atom below its usual form, which is in space group P4_2/mnm (COD 2310524).", "Another structure of this formula, one from the Materials Project in space group P2_1/c, lies 40 meV per atom above the crystal.", "The relaxed crystal is itself among the listed phases, one from OQMD.", "No moments survive from a start with parallel spins.", "The band gap is indirect, from the zone-boundary point k = (0.5, 0.5, 0) to Γ. The least direct gap lies at the zone-boundary point k = (0.5, 0.5, 0). Here k is in the reciprocal axes of the conventional cell."]}, "run_times": {"relaxation_and_ground_state": ["The learned potential PET-MAD, first guess at the structure, which DFT may not use (12 atoms): 13 s on 4 vCPUs (AMD EPYC).", "r²SCAN single point, 2 runs (12 atoms): 12 s (75 k-points, spin-polarised) and 13 s (245 k-points) on 4 vCPUs (Intel Xeon).", "r²SCAN relaxation (12 atoms, 75 k-points, 4 steps): 9 s on 4 vCPUs (Intel Xeon).", "r²SCAN single point with band energies, 3 runs (12 atoms, 75 k-points): from 9 s (bands at 12 k-points) to 20 s (bands at 62 k-points) on 4 vCPUs (Intel Xeon), summing to 40 s.", "Together these used 5.8 vCPU-minutes."]}}